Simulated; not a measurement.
{"formula": "Ga2Te3", "space_group": "Imm2", "property": "Seebeck coefficient against doping and temperature", "of": {"carriers": "electrons"}, "method": {"name": "Boltzmann equation at a constant relaxation time, on HSE06's bands with spin–orbit coupling, as our own script fitted them to its levels and r²SCAN's", "program": "The DFT code and BoltzTraP2 26.3.1", "known_error": "In our tests on 16 doped crystals with gaps under 1 eV in r²SCAN, it missed 66 measured coefficients by 20 μV/K in the median, and nine in ten by under 70."}, "notes": ["BoltzTraP2 interpolated the bands from 599 k-points that symmetry leaves distinct, and misses further points near the edges by about 1 meV.", "Each mass is that of one parabolic band with as many electrons and the same conductivity or Seebeck coefficient. Those are of the electrons alone, and count the undoped crystal's own among them.", "The values without an axis are for grains of all orientations side by side.", "While one sign of carrier conducts, the coefficient depends on how the relaxation time changes with energy, and not on its length. The second set of values has scattering in proportion to the density of states, which in doped crystals missed measurements by more, nearly always falling short, and sometimes had the wrong sign.", "Doping only moves the Fermi level in the static crystal's bands, which is crude at 10²¹ per cm³. Phonon drag and polarons are left out, and whether the crystal can be so doped or so heated isn't calculated.", "The remaining notes are on the crystal's structure and ground state.", "Without spin–orbit coupling, a narrow gap in r²SCAN+rVV10 of a compound of Sb, Te, Hg or Tl can be too wide as well as too narrow."], "caution": "Some of these results are doubtful; see the notes after them.", "structure": {"cell": {"a": 4.155, "b": 12.533, "c": 6.013}, "sites": [["Ga", "4d", 0, 0.1613, 0], ["Te", "2a", 0, 0, 0.2603], ["Te", "4d", 0, 0.3439, 0.2208]], "relaxed_in": "r²SCAN+rVV10", "starting_structure": "a calculated one from the Materials Project"}, "values": {"net_doping_per_cm3": [1e+18, 1e+19, 1e+20, 1e+21], "seebeck_coefficient_microvolt_per_K": {"300 K": [-477, -284, -121, -46], "600 K": [-588, -392, -208, -84], "900 K": [-547, -459, -270, -116]}, "seebeck_coefficient_with_scattering_by_density_of_states_microvolt_per_K": {"300 K": [-396, -208, -70, -21], "600 K": [-504, -308, -132, -37], "900 K": [-472, -371, -185, -57]}, "seebeck_coefficient_by_axis_microvolt_per_K": {"a": {"300 K": [-480, -286, -119, -39], "600 K": [-583, -386, -201, -75], "900 K": [-477, -447, -259, -107]}, "b": {"300 K": [-489, -296, -135, -62], "600 K": [-619, -423, -241, -107], "900 K": [-680, -499, -308, -141]}, "c": {"300 K": [-468, -277, -120, -44], "600 K": [-583, -387, -205, -81], "900 K": [-587, -454, -265, -112]}}, "conductivity_over_relaxation_time_1e18_per_ohm_m_s": {"300 K": [0.096, 0.96, 9.2, 71], "600 K": [0.088, 0.88, 8.4, 69], "900 K": [0.098, 0.8, 7.7, 66]}, "conductivity_over_relaxation_time_by_axis_1e18_per_ohm_m_s": {"a": {"300 K": [0.14, 1.5, 14, 94], "600 K": [0.13, 1.3, 12, 90], "900 K": [0.15, 1.1, 11, 85]}, "b": {"300 K": [0.036, 0.36, 3.7, 46], "600 K": [0.038, 0.38, 3.9, 46], "900 K": [0.047, 0.41, 4.2, 46]}, "c": {"300 K": [0.11, 1.1, 9.8, 72], "600 K": [0.094, 0.94, 8.9, 70], "900 K": [0.099, 0.83, 8.0, 66]}}, "undoped_seebeck_coefficient_microvolt_per_K": {"600 K": -254, "900 K": -201}, "undoped_seebeck_coefficient_with_scattering_by_density_of_states_microvolt_per_K": {"600 K": -336, "900 K": -180}, "undoped_seebeck_coefficient_by_axis_microvolt_per_K": {"a": {"600 K": -22, "900 K": -11}, "b": {"600 K": -954, "900 K": -736}, "c": {"600 K": -512, "900 K": -390}}, "undoped_conductivity_over_relaxation_time_1e18_per_ohm_m_s": {"600 K": 0.0014, "900 K": 0.051}, "undoped_conductivity_over_relaxation_time_by_axis_1e18_per_ohm_m_s": {"a": {"600 K": 0.0026, "900 K": 0.092}, "b": {"600 K": 0.0004, "900 K": 0.017}, "c": {"600 K": 0.0013, "900 K": 0.044}}, "undoped_carriers_of_each_sign_per_cm3": {"600 K": 1e+16, "900 K": 4e+17}, "fermi_level_above_the_conduction_band_bottom_eV": {"300 K": [-0.07, -0.01, 0.08, 0.29], "600 K": [-0.21, -0.09, 0.05, 0.28], "900 K": [-0.37, -0.2, -0.01, 0.26]}, "conductivity_mass_in_electron_masses": {"300 K": [0.29, 0.29, 0.31, 0.4], "600 K": [0.32, 0.32, 0.33, 0.41], "900 K": [0.35, 0.35, 0.36, 0.43]}, "seebeck_mass_in_electron_masses": {"300 K": [0.88, 0.9, 0.98, 1.5], "600 K": [1.0, 1.1, 1.1, 1.5], "900 K": [1.2, 1.2, 1.2, 1.4]}, "highest_power_factor_over_relaxation_time_1e10_W_per_m_K2_s": {"300 K": 15, "600 K": 50, "900 K": 90}, "doping_at_that_power_factor_per_cm3": {"300 K": 8e+20, "600 K": 7e+20, "900 K": 8e+20}, "seebeck_coefficient_at_that_power_factor_microvolt_per_K": {"300 K": -51, "600 K": -97, "900 K": -129}, "with_a_coefficient_of_at_least_100_microvolt_per_K": {"highest_power_factor_over_relaxation_time_1e10_W_per_m_K2_s": {"300 K": 14, "600 K": 50}, "doping_at_that_power_factor_per_cm3": {"300 K": 1e+20, "600 K": 7e+20}, "seebeck_coefficient_at_that_power_factor_microvolt_per_K": {"300 K": -123, "600 K": -101}}, "gap_of_these_bands_eV": 0.92}, "ground_state": {"method": "r²SCAN+rVV10", "program": "dft", "energy_above_hull_meV_per_atom": 11, "magnetic_order": "none"}, "notes_on_the_results": {"notes": ["The bands are r²SCAN's, corrected by a fit to HSE06's own levels at 53 k-points. Near the edges the fit misses a point that is left out of it by about 2 meV, on average.", "The bands have a gap of 0.92 eV, against a gap of 0.55 eV in r²SCAN with spin–orbit coupling. HSE06 was made self-consistent on a thin k-mesh, which can widen a narrow gap by about 0.05 eV.", "Within 0.3 eV of their bottom, the conduction bands have minima at a point near k = (0, 0.91, 0.36) (2 valleys), at a point near k = (0.37, 1, 0) (2 valleys, in one spin–orbit branch, 0.02 eV higher), at a point near k = (0.35, 1, 0) (2 valleys, in one spin–orbit branch, 0.09 eV higher), at Γ (one valley, 0.14 eV higher) and further off at other points. Here k is in the reciprocal axes of the conventional cell. Valleys with a barrier of under 15 meV between them count as one. Where the coupling parts the spins, a valley that is named for a point may lie beside it.", "The undoped crystal's own electrons and holes change the coefficient by 10 μV/K or more up to 10¹⁸ per cm³ at 900 K, and the second set's often at heavier doping and lower temperature too. Those values hang on the gap, and on giving electrons and holes the same relaxation time.", "The undoped values hang on the gap, and the coefficient above all on the assumption that electrons and holes have the same relaxation time. At 600 K they hold only for a perfect crystal, since a real one's defects can outnumber so few carriers. At 300 K the gap is too wide for the sums to give them.", "The highest power factor is sought among the dopings of 10¹⁷ to 10²¹ per cm³ that give the coefficient the carriers' own sign, and leave the Fermi level within 0.5 eV of the gap. At 300 and 600 K its coefficient is under 100 μV/K in size, so the carriers' own conduction of heat would leave a poor thermoelectric.", "The remaining notes are on the crystal's structure and ground state.", "The crystal lies 11 meV per atom above another structure of this formula, one from the Materials Project in space group Cc."]}, "run_times": {"this_property": ["r²SCAN single point, 2 runs (5 atoms): 10 s (64 k-points) and 16 s (243 k-points) on 4 vCPUs (AMD EPYC).", "r²SCAN single point with band energies, 2 runs (5 atoms, 135 k-points): 12 s (bands at 28 k-points) and 20 s (bands at 164 k-points) on 4 vCPUs (AMD EPYC).", "r²SCAN+SOC single point with band energies, 6 runs (5 atoms, 135 k-points): from 15 s (bands at 50 k-points) to 47 s (bands at 100 k-points) on 16 vCPUs, summing to 2.5 min.", "r²SCAN+SOC single point with band energies (5 atoms, 135 k-points, bands at 12 k-points): 15 s on 4 vCPUs (AMD EPYC).", "Gaussian-process model of a hybrid's correction to the bands, 3 runs: 2 to 3 s each on 4 vCPUs (Intel Xeon), summing to 8 s.", "HSE06+SOC single point with band energies, 2 runs (5 atoms, 36 k-points, light settings): 90 s (bands at 23 k-points) and 90 s (bands at 18 k-points) on 16 vCPUs (AMD EPYC).", "BoltzTraP2, band interpolation and Boltzmann transport (5 atoms, 10 bands, 599 irreducible k-points): 20 s on 4 vCPUs (Intel Xeon).", "BoltzTraP2, band interpolation and search for valleys (5 atoms, 10 bands, 599 irreducible k-points): 20 s on 4 vCPUs (Intel Xeon).", "Together these used 95 vCPU-minutes."]}}